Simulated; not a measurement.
{"formula": "Sr3MgIr2O9", "space_group": "P-3m1", "property": "band gap", "method": {"name": "HSE06, without phonons or spin–orbit coupling", "program": "dft", "known_error": "In our tests HSE06 left no gap in two magnets that are measured to have one of about 1 eV or more."}, "notes": ["The calculation keeps the crystal's symmetry, so it could miss a gap that needs orbitals or charges to order, or atoms to pair.", "Spin–orbit coupling, which is left out, can open a gap in a partly filled 4d or 5d shell.", "An atomic sphere holds only a third to three quarters of a 4d or 5d ion's spin.", "The remaining notes are on the crystal's structure and ground state.", "Without a U, r²SCAN can turn an insulating oxide or halide with moments into a metal.", "The magnetic orders were compared without spin–orbit coupling, which is strong on Ir, and can change which is lowest.", "r²SCAN can give a metal moments that are too large, or that the real one lacks, and can choose the wrong order."], "caution": "The crystal's structure or ground state is in some doubt; see the notes after the results.", "values": {"band_gap_eV": 0.0, "sizes_of_the_largest_moments_within_atomic_spheres_μB": {"Ir": 0.86, "O": 0.21}}, "structure": {"cell": {"a": 5.58, "c": 6.843}, "sites": [["Sr", "1a", 0, 0, 0], ["Sr", "2d", "1/3", "2/3", 0.3445], ["Mg", "1b", 0, 0, 0.5], ["Ir", "2d", "1/3", "2/3", 0.8324], ["O", "3e", 0.5, 0, 0], ["O", "6i", 0.1708, 0.8292, 0.6721]], "relaxed_in": "r²SCAN", "starting_structure": "a calculated one from the Alexandria database"}, "ground_state": {"method": "r²SCAN", "program": "dft", "energy_above_hull_meV_per_atom": 11, "band_gap_eV": 0.0, "band_gap_with_spin_orbit_eV": 0.0, "magnetic_order": "antiferromagnetic"}, "notes_on_the_results": {"notes": ["The remaining notes are on the crystal's structure and ground state.", "The Ir ions lie on a symmetry axis and, by a rough count from the net moment, may have their d level partly filled, and no run started from a Jahn–Teller distortion that alternates from ion to ion. So r²SCAN could have missed a gap that needs such a distortion, or an order of the orbitals or charges.", "Spin–orbit coupling takes the ground state's density of states at the Fermi level from 0.16 to 0.20 per eV per atom.", "By the formula's charges, its Ir has four 5d electrons, and in an octahedron spin–orbit coupling usually leaves such an ion with no moment (J = 0). So the real crystal may well have no moments on Ir, and no order of them. In our tests K₂OsBr₆ and Ba₂YIrO₆ kept their moments even with the coupling, though both are really non-magnetic (Warzanowski et al., doi:10.1103/PhysRevB.108.125120, 2023; and Hammerath et al., arXiv:1707.06027, 2017)."]}, "run_times": {"this_property": ["HSE06 single point with band energies, 2 runs (30 atoms, 50 k-points, bands at 5 k-points, spin-polarised): 4.6 to 35 min each on 32 vCPUs (AMD EPYC).", "PBEsol+U single point, 4 runs (30 atoms, 9 k-points, spin-polarised): 9 to 35 s each on 4 vCPUs (AMD EPYC), summing to 77 s.", "PBEsol+U search for the lowest filling of the orbitals (30 atoms, 9 k-points, spin-polarised, light settings): 3.2 min on 4 vCPUs (AMD EPYC).", "Together these used 22 vCPU-hours."]}}